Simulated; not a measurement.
{"formula": "C14H15BrClN3O3", "space_group": "P-1", "property": "spin–orbit splittings at the band edges", "method": {"name": "r²SCAN with spin–orbit coupling", "program": "dft", "known_error": "In our tests on 11 semiconductors with no atom heavier than tellurium, r²SCAN's split-off energies were typically 5% under the measured ones (in Carrier and Wei, arXiv:cond-mat/0403409), while its gaps are usually too narrow, and its spin splittings have had only one test against measurement (Sakano et al., arXiv:1205.3005)."}, "notes": ["The bands, and so the gap, were made self-consistent with spin–orbit coupling, with no atom moved.", "The crystal has an inversion, which with time reversal keeps every level twofold, so no band's spins are split.", "Coordinates of k are in the reciprocal axes of the conventional cell."], "caution": "The crystal's structure or ground state is in some doubt; see the notes after the results.", "structure": {"cell": {"a": 8.746, "b": 9.828, "c": 10.236, "alpha": 115.74, "beta": 99.17, "gamma": 104.53}, "sites": [["C", "2i", 0.0138, 0.0826, 0.2401], ["C", "2i", 0.0586, 0.2845, 0.1635], ["C", "2i", 0.1137, 0.2305, 0.2575], ["C", "2i", 0.1365, 0.0069, 0.8706], ["C", "2i", 0.1773, 0.7584, 0.0445], ["C", "2i", 0.1956, 0.9492, 0.9663], ["C", "2i", 0.2109, 0.6041, 0.9547], ["C", "2i", 0.2182, 0.936, 0.4749], ["C", "2i", 0.2822, 0.8565, 0.5565], ["C", "2i", 0.3078, 0.6152, 0.8464], ["C", "2i", 0.362, 0.4713, 0.7724], ["C", "2i", 0.4195, 0.9106, 0.6727], ["C", "2i", 0.4453, 0.9328, 0.2491], ["C", "2i", 0.4679, 0.4945, 0.674], ["H", "2i", 0.0562, 0.0372, 0.313], ["H", "2i", 0.1281, 0.3955, 0.1687], ["H", "2i", 0.0909, 0.5035, 0.8913], ["H", "2i", 0.1096, 0.7492, 0.1234], ["H", "2i", 0.2333, 0.2996, 0.344], ["H", "2i", 0.2316, 0.6239, 0.7564], ["H", "2i", 0.2532, 0.3593, 0.7048], ["H", "2i", 0.2783, 0.5811, 0.0377], ["H", "2i", 0.3981, 0.5054, 0.5827], ["H", "2i", 0.4223, 0.1278, 0.5996], ["H", "2i", 0.4178, 0.7267, 0.9079], ["H", "2i", 0.4363, 0.8295, 0.7143], ["H", "2i", 0.4342, 0.4584, 0.8617], ["H", "2i", 0.424, 0.3935, 0.2568], ["H", "2i", 0.5114, 0.3943, 0.622], ["O", "2i", 0.0857, 0.8635, 0.3739], ["O", "2i", 0.3098, 0.0845, 0.5161], ["O", "2i", 0.4274, 0.8247, 0.2867], ["N", "2i", 0.0915, 0.8045, 0.9441], ["N", "2i", 0.3284, 0.9072, 0.1298], ["N", "2i", 0.3371, 0.0138, 0.074], ["Br", "2i", 0.1376, 0.64, 0.4756], ["Cl", "2i", 0.2597, 0.1893, 0.8975]], "relaxed_in": "r²SCAN+rVV10", "starting_structure": "a measured one from the Crystallography Open Database"}, "values": {"r²SCAN_gap_without_the_coupling_eV": 1.17, "r²SCAN_gap_with_the_coupling_eV": 1.17, "valence_top_at": "zone-boundary point k = (0.5, −0.5, 0.5)", "conduction_bottom_at": "zone-boundary point k = (0.5, 0, 0)", "valence_spin_splitting_meV": 0, "valence_spin_splitting_coefficient_α_eV_Å": 0, "conduction_spin_splitting_meV": 0, "conduction_spin_splitting_coefficient_α_eV_Å": 0}, "ground_state": {"method": "r²SCAN+rVV10", "program": "dft", "energy_above_hull_meV_per_atom": 312, "magnetic_order": "none"}, "notes_on_the_results": {"notes": ["Without the coupling, neither edge is a threefold level that lies clear of the other bands, so no split-off energy is given.", "The remaining notes are on the crystal's structure and ground state.", "In our tests on crystals of molecules, so narrow a gap in r²SCAN+rVV10 was typically 25 to 40% narrower than HSE06's, which may itself be too narrow."]}, "run_times": {"this_property": ["r²SCAN single point, 2 runs (74 atoms): 7 s (18 k-points) and 20 s (60 k-points) on 16 vCPUs (AMD EPYC).", "r²SCAN single point with band energies, 2 runs (74 atoms, 18 k-points): 18 s (bands at 52 k-points) and 23 s (bands at 70 k-points) on 16 vCPUs (AMD EPYC).", "r²SCAN+SOC single point with band energies (74 atoms, 18 k-points, with a search for the band edges over many further k-points): 38 s on 16 vCPUs (AMD EPYC).", "Together these used 28 vCPU-minutes."]}}